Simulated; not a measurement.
{"formula": "Ca2Ag2Si", "space_group": "C2/c", "property": "relaxed structure and formation energy", "method": {"name": "r²SCAN", "program": "dft", "known_error": "On alloys and other crystals with few anions or none in our tests, it missed measured formation enthalpies by 0.05 eV per atom and volumes by 1.5% on average. Its competing phases and elements may have used any of our builds. Put on one zero, their energies agreed within 0.13 meV per atom in nine of ten, but about one magnetic run in fifty ended in another state."}, "notes": ["A learned potential took the relaxation's first steps, and DFT finished it. No distortion of lower symmetry was looked for, except any that an order of spins or orbitals brings, so the crystal may be unstable against one.", "The hull is built from a list of measured and predicted phases of these elements, in the same method. Most of those were relaxed by a learned potential and then loosely by DFT, which in a few left the potential's cell as it was.", "In our tests the cohesive energies of 22 transition metals missed by 0.4 eV per atom on average, and a compound carries its elements' errors in proportion.", "The states at the Fermi level are averaged over about 0.1 eV.", "The formation energy is relative to fcc Ca, fcc Ag and diamond Si.", "Our list of phases has no other structure of this formula, so none was compared."], "values": {"formation_energy_eV_per_atom": -0.349, "energy_above_hull_meV_per_atom": 63, "cohesive_energy_eV_per_atom": 3.26, "band_gap_eV": 0.0, "states_at_fermi_level_per_eV_per_atom": 0.26, "unenhanced_sommerfeld_coefficient_mJ_per_K2_per_mol_of_atoms": 0.61, "density_g_per_cm3": 4.81, "volume_Å3_per_atom": 22.37, "magnetic_order": "none", "dimensions_of_bonding": 3, "is_polar": false, "nearest_neighbours_Å": {"Ag–Si": 2.69, "Ca–Ag": 3.06}, "neighbours": {"Ca": "6 Ag at 3.06 to 3.19 Å, 4 Si at 3.20 to 3.76 Å and 5 Ca at 3.60 to 3.81 Å", "Ag": "2 Si at 2.69 and 2.73 Å, 2 Ag at 2.83 and 2.91 Å and 6 Ca at 3.06 to 3.19 Å", "Si": "4 Ag (2 at 2.69 and 2 at 2.73 Å) and 6 Ca (2 at 3.20, 2 at 3.31 and 2 at 3.37 Å) [2 more Ca at 3.76 Å]"}, "lowest_mixture_of_other_formulas": [{"formula": "CaAg2", "space_group": "Imma", "share_of_atoms": 0.6, "formation_energy_eV_per_atom": -0.28, "structure_is_from": "the Materials Project"}, {"formula": "CaSi", "space_group": "Cmcm", "share_of_atoms": 0.4, "formation_energy_eV_per_atom": -0.609, "structure_is_from": "the Materials Project"}], "energy_above_that_mixture_meV_per_atom": 63}, "structure": {"cell": {"a": 9.894, "b": 5.817, "c": 8.082, "beta": 105.85}, "sites": [["Ca", "8f", 0.1542, 0.1264, 0.151], ["Ag", "8f", 0.1258, 0.3759, 0.4913], ["Si", "4e", 0, 0.6836, 0.25]], "relaxed_in": "r²SCAN", "before_relaxation": {"source": "a guess, made by putting other elements into a known structure and scaling its cell", "space_group": "C2/c", "cell": {"a": 10.028, "b": 5.704, "c": 8.236, "beta": 106.05}, "sites": [["Ca", "8f", 0.1537, 0.1426, 0.1497], ["Ag", "8f", 0.1325, 0.3664, 0.4915], ["Si", "4e", 0, 0.6946, 0.25]]}}, "notes_on_the_results": {"notes": ["No lower state came from starting with parallel spins.", "It has no gap, as the valence and conduction bands overlap, by at least 0.55 eV."]}, "run_times": {"relaxation_and_ground_state": ["The learned potential PET-MAD, first guess at the structure, which DFT may not use (10 atoms): 10 s on 4 vCPUs (AMD EPYC).", "r²SCAN single point, 2 runs (10 atoms): 13 s (48 k-points, spin-polarised) and 13 s (144 k-points, light settings) on 4 vCPUs (AMD EPYC).", "r²SCAN single point, 3 runs (10 atoms): from 7 s (144 k-points, spin-polarised, light settings) to 11 s (405 k-points) on 16 vCPUs, summing to 28 s.", "r²SCAN relaxation (10 atoms, 192 k-points, 6 steps): 14 s on 16 vCPUs (AMD EPYC).", "r²SCAN single point with band energies (10 atoms, 200 k-points, bands at 298 k-points): 15 s on 16 vCPUs (Intel Xeon).", "r²SCAN single point with band energies, 2 runs (10 atoms, 200 k-points): 16 s (bands at 15 k-points) and 17 s (bands at 14 k-points) on 4 vCPUs (AMD EPYC).", "Together these used 20 vCPU-minutes."]}}